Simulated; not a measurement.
{"formula": "Pd5SnBi", "space_group": "P4/mmm", "property": "plasma frequency and Fermi velocity", "method": {"name": "r²SCAN", "program": "The DFT code and BoltzTraP2 26.3.1", "known_error": "In our tests on 28 metals, its plasma frequencies missed the measured ones by 13% in the median and were mostly too high, most of all in the magnets Fe and FeSn, at 1.7 and 2.6 times the measured."}, "notes": ["BoltzTraP2 interpolated the bands from 390 irreducible k-points. The sums over the Fermi surface are at 300 K, without spin–orbit coupling. The plasma frequency is Drude's, unscreened. All electrons are taken to have one mean free path λ, which isn't calculated. Correlations that make electrons heavier are left out."], "caution": "The crystal's structure or ground state is in some doubt; see the notes after the results.", "values": {"plasma_frequency_eV": 4.16, "rms_fermi_velocity_1e5_m_per_s": 5.34, "resistivity_times_mean_free_path_1e-16_ohm_m2": 16.2, "lowest_plasma_frequency_eV": 4.15, "highest_plasma_frequency_eV": 4.18, "resistivity_times_mean_free_path_along_best_axis_1e-16_ohm_m2": 15.9, "resistivity_times_mean_free_path_along_worst_axis_1e-16_ohm_m2": 16.9}, "structure": {"cell": {"a": 4.105, "c": 7.475}, "sites": [["Pd", "1a", 0, 0, 0], ["Pd", "4i", 0, 0.5, 0.2748], ["Sn", "1b", 0, 0, 0.5], ["Bi", "1c", 0.5, 0.5, 0]], "relaxed_in": "r²SCAN", "starting_structure": "a calculated one from the Alexandria database"}, "ground_state": {"method": "r²SCAN", "program": "dft", "energy_above_hull_meV_per_atom": 67, "magnetic_order": "none"}, "notes_on_the_results": {"notes": ["The plasma frequency is 4.15 eV in the ab plane and 4.18 along c, with a root mean square of 4.16. On their own k-mesh, these sums have 0.42 states per eV and atom at the Fermi level.", "The resistivity times λ is 15.9 × 10⁻¹⁶ Ω m² in the ab plane and 16.9 along c, with a harmonic mean of 16.2.", "The remaining notes are on the crystal's structure and ground state.", "Another structure of this formula, one built by analogy with a form of Pd₅SnP, in space group P4/mmm too but with its atoms arranged differently, lies 33 meV per atom below the crystal."]}, "run_times": {"this_property": ["r²SCAN single point with band energies, 2 runs (7 atoms, 384 k-points): 18 s (bands at 72 k-points) and 19 s (bands at 160 k-points) on 4 vCPUs (Intel Xeon).", "r²SCAN single point with band energies, 3 runs (7 atoms, 384 k-points): from 10 s (bands at 390 k-points) to 16 s (bands at 320 k-points) on 16 vCPUs (Intel Xeon), summing to 39 s.", "BoltzTraP2, band interpolation and Boltzmann transport, 3 runs (7 atoms, 5 bands): from 5 s (72 irreducible k-points) to 6 s (390 irreducible k-points) on 4 vCPUs (AMD EPYC), summing to 16 s.", "Together these used 14 vCPU-minutes."]}}